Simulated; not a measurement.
{"formula": "Ag(NH3)I", "space_group": "P2_1/m", "property": "orbital make-up of the electronic states", "method": {"name": "r²SCAN+rVV10, with Löwdin's projections of the states", "program": "our DFT code", "known_error": "In our tests on 61 crystals, our DFT code and VASP agreed within 0.05 eV on a centre and 1 point on a share nine times in ten, but another choice of orbitals often changes a share by 10 to 60% of itself, and typically moves a centre by 0.1 eV, or by 0.3 for an early metal's d and 0.7 for a metal's p."}, "notes": ["Our DFT code projects the states on free atoms' orbitals, made orthogonal by Löwdin's method, and our own script averages over energy, so counts and shares are approximate.", "A shell's centre is the mean energy of the middle 80% of its filled states, over all its element's atoms, and its marks are the means around their 10% and 90% points. Its count includes its share of the bonds, so a formally empty shell has one too.", "What a shell has below the lowest energy that is counted, as in the 2s bands of N, O and F, is left out, so its count can be short.", "Energies are from the valence-band top, and states are counted down to −12 eV. A shell may have gaps between its marks, so its centre is a mean and needn't be a level. Weight in a distant band can pull a mark far out, and the centre too.", "The shares of the highest filled and the lowest empty state are means over any states that are degenerate with them. Those within 0.3 eV can differ, since a flatter band nearby can outweigh that state.", "These states are calculated without spin–orbit coupling, which would split I 5p.", "The remaining notes are on the crystal's structure and ground state.", "r²SCAN+rVV10 puts Cu's and Ag's filled d levels too high, so such a compound's gap is typically 0.6 to 1.1 eV too narrow, and can close."], "caution": "Some of these results are doubtful; see the notes after them.", "values": {"filled_shells": {"Ag 4d": {"electrons_per_atom": 9.9, "centre_eV": -2.77, "lower_mark_eV": -3.9, "upper_mark_eV": -1.2}, "N 2p": {"electrons_per_atom": 4.3, "centre_eV": -6.24, "lower_mark_eV": -7.7, "upper_mark_eV": -2.1}, "H 1s": {"electrons_per_atom": 0.5, "centre_eV": -7.57, "lower_mark_eV": -7.7, "upper_mark_eV": -5.9}, "I 5p": {"electrons_per_atom": 5.5, "centre_eV": -1.99, "lower_mark_eV": -3.5, "upper_mark_eV": -0.5}}, "shares_within_0.3_eV_of_the_valence_band_top_percent": {"I 5p": 55, "Ag 4d": 31, "N 2p": 10, "H 1s": 1, "the rest": 5}, "shares_within_0.3_eV_of_the_conduction_band_bottom_percent": {"H 1s": 13, "I 5p": 9, "Ag 4d": 5, "N 2p": 2, "the rest": 71}, "shares_of_the_highest_filled_state_percent": {"I 5p": 57, "Ag 4d": 29, "N 2p": 11, "the rest": 3}, "shares_of_the_lowest_empty_state_percent": {"H 1s": 14, "I 5p": 6, "Ag 4d": 5, "N 2p": 2, "the rest": 73}}, "structure": {"cell": {"a": 4.457, "b": 5.964, "c": 6.996, "beta": 96.27}, "sites": [["Ag", "2e", 0.1332, 0.25, 0.0219], ["N", "2e", 0.9677, 0.25, 0.3106], ["H", "2e", 0.1406, 0.25, 0.4185], ["H", "4f", 0.1627, 0.6128, 0.6722], ["I", "2e", 0.5515, 0.25, 0.7656]], "relaxed_in": "r²SCAN+rVV10", "starting_structure": "a calculated one, made by putting other elements into a structure from the Materials Project or the Crystallography Open Database and relaxing it with the learned potential PET-OMat"}, "ground_state": {"method": "r²SCAN+rVV10", "program": "our DFT code", "energy_above_hull_meV_per_atom": 41, "magnetic_order": "none"}, "notes_on_the_results": {"notes": ["The rest of the states lies in shells that aren't named, such as most elements' outer s, or in no orbital, as between the atoms. At the conduction-band bottom it is so large that the named shells are a poor description. Most metals' empty p shells aren't projected on, so their neighbours' counts and shares take in part of that weight."]}, "run_times": {"this_property": ["Our DFT code, r²SCAN+rVV10 single point with density of states (12 atoms, 120 k-points, 1,040-point k-mesh for the density of states): 22 s on 16 vCPUs (Intel Xeon)."]}}